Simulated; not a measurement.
{"series": "Responses to fields and strains: Wurtzites with 1 Mg on cation sites and 1 O on anion sites, in a cell of 48 formula units, stress-free", "what_changes": "the host", "about": "These values are gathered from the members' own records, and the series may have further members that aren't given here. A pair of members is compared in the methods that have both. The methods disagree on it if two put it in opposite orders, each by more than any stated margin, and it's otherwise too close to tell if one is within that margin. Signs are counted likewise. A percentage is null where the mean size is within the margin. Agreement between methods doesn't show that they're right.", "quantities": [{"quantity": "the wurtzite phase's static permittivity along c", "methods_and_checks": [{"for": ["AlN", "Al0.75Sc0.25N", "Al0.67Sc0.33N"], "about": "DFT, for one domain at 0 K, from structures that the learned potential PET-MAD proposed. Each functional has its own relaxations. Against measurements, the static permittivity of stress-free cells in r²SCAN+rVV10 had errors of −35 to +15% (9 values) in AlN and its alloys."}, {"for": ["GaN"], "about": "DFT, for one domain at 0 K, from structures that the learned potential PET-MAD proposed. Each functional has its own relaxations. Against measurements, the static permittivity of stress-free cells in r²SCAN+rVV10 had errors of +0 to +1% (2 values) in GaN."}], "members": [{"member": "AlN", "r²SCAN+rVV10": 9.17, "r²SCAN": 9.2, "PBEsol": 9.83, "LDA": 9.56, "HSE06": 9.18}, {"member": "GaN", "r²SCAN+rVV10": 10.56, "r²SCAN": 10.65, "PBEsol": 11.22, "LDA": 10.73, "HSE06": 10.31}, {"member": "Al0.75Sc0.25N", "r²SCAN+rVV10": 12.01, "r²SCAN": 12.01, "PBEsol": 12.84, "LDA": 12.63, "HSE06": 11.91}, {"member": "Al0.67Sc0.33N", "r²SCAN+rVV10": 13.07, "r²SCAN": 12.99, "PBEsol": 14.1, "LDA": 14.01, "HSE06": 12.92}], "agreement": {"margin": 0.05, "all methods": {"on_each_member's_sign": {"agree": 4, "disagree": 0}, "on_each_pair's_order": {"agree": 6, "disagree": 0}}, "r²SCAN against r²SCAN+rVV10": {"on_each_member's_sign": {"agree": 4, "disagree": 0}, "on_each_pair's_order": {"agree": 6, "disagree": 0}, "mean_difference": 0.01, "mean_absolute_difference_as_percent_of_the_mean_size": 0.4, "mean_absolute_difference_in_changes_between_members_as_percent_of_their_mean_size": 4.1}, "PBEsol against r²SCAN+rVV10": {"on_each_member's_sign": {"agree": 4, "disagree": 0}, "on_each_pair's_order": {"agree": 6, "disagree": 0}, "mean_difference": 0.795, "mean_absolute_difference_as_percent_of_the_mean_size": 7.1, "mean_absolute_difference_in_changes_between_members_as_percent_of_their_mean_size": 9.7}, "LDA against r²SCAN+rVV10": {"on_each_member's_sign": {"agree": 4, "disagree": 0}, "on_each_pair's_order": {"agree": 6, "disagree": 0}, "mean_difference": 0.53, "mean_absolute_difference_as_percent_of_the_mean_size": 4.7, "mean_absolute_difference_in_changes_between_members_as_percent_of_their_mean_size": 19.3}, "HSE06 against r²SCAN+rVV10": {"on_each_member's_sign": {"agree": 4, "disagree": 0}, "on_each_pair's_order": {"agree": 6, "disagree": 0}, "mean_difference": -0.123, "mean_absolute_difference_as_percent_of_the_mean_size": 1.1, "mean_absolute_difference_in_changes_between_members_as_percent_of_their_mean_size": 6.3}}}, {"quantity": "the wurtzite phase's e33, in C/m²", "methods_and_checks": [{"for": ["AlN", "Al0.75Sc0.25N", "Al0.67Sc0.33N"], "about": "DFT, for one domain at 0 K, from structures that the learned potential PET-MAD proposed. Each functional has its own relaxations. Against measurements, the constants e of stress-free cells in r²SCAN+rVV10 had errors of −13 to +24% (14 values) in AlN and its alloys."}, {"for": ["GaN"], "about": "DFT, for one domain at 0 K, from structures that the learned potential PET-MAD proposed. Each functional has its own relaxations. This quantity wasn't checked against measurements in GaN."}], "members": [{"member": "AlN", "r²SCAN+rVV10": 1.53, "r²SCAN": 1.48, "PBEsol": 1.61, "LDA": 1.67, "HSE06": 1.55}, {"member": "GaN", "r²SCAN+rVV10": 0.81, "r²SCAN": 0.75, "PBEsol": 0.77, "LDA": 0.84, "HSE06": 0.79}, {"member": "Al0.75Sc0.25N", "r²SCAN+rVV10": 2.3, "r²SCAN": 2.22, "PBEsol": 2.42, "LDA": 2.55, "HSE06": 2.32}, {"member": "Al0.67Sc0.33N", "r²SCAN+rVV10": 2.65, "r²SCAN": 2.52, "PBEsol": 2.83, "LDA": 3.02, "HSE06": 2.65}], "agreement": {"margin": 0.015, "all methods": {"on_each_member's_sign": {"agree": 4, "disagree": 0}, "on_each_pair's_order": {"agree": 6, "disagree": 0}}, "r²SCAN against r²SCAN+rVV10": {"on_each_member's_sign": {"agree": 4, "disagree": 0}, "on_each_pair's_order": {"agree": 6, "disagree": 0}, "mean_difference": -0.08, "mean_absolute_difference_as_percent_of_the_mean_size": 4.4, "mean_absolute_difference_in_changes_between_members_as_percent_of_their_mean_size": 4.1}, "PBEsol against r²SCAN+rVV10": {"on_each_member's_sign": {"agree": 4, "disagree": 0}, "on_each_pair's_order": {"agree": 6, "disagree": 0}, "mean_difference": 0.085, "mean_absolute_difference_as_percent_of_the_mean_size": 5.8, "mean_absolute_difference_in_changes_between_members_as_percent_of_their_mean_size": 11.1}, "LDA against r²SCAN+rVV10": {"on_each_member's_sign": {"agree": 4, "disagree": 0}, "on_each_pair's_order": {"agree": 6, "disagree": 0}, "mean_difference": 0.197, "mean_absolute_difference_as_percent_of_the_mean_size": 10.8, "mean_absolute_difference_in_changes_between_members_as_percent_of_their_mean_size": 18.0}, "HSE06 against r²SCAN+rVV10": {"on_each_member's_sign": {"agree": 4, "disagree": 0}, "on_each_pair's_order": {"agree": 6, "disagree": 0}, "mean_difference": 0.005, "mean_absolute_difference_as_percent_of_the_mean_size": 0.8, "mean_absolute_difference_in_changes_between_members_as_percent_of_their_mean_size": 2.2}}}, {"quantity": "the wurtzite phase's d33 with its plane clamped, in pm/V", "methods_and_checks": [{"for": ["AlN", "Al0.75Sc0.25N", "Al0.67Sc0.33N"], "about": "DFT, for one domain at 0 K, from structures that the learned potential PET-MAD proposed. Each functional has its own relaxations. Against measurements, the constants d of stress-free cells in r²SCAN+rVV10 had errors of −22 to +28% (9 values) in AlN and its alloys."}, {"for": ["GaN"], "about": "DFT, for one domain at 0 K, from structures that the learned potential PET-MAD proposed. Each functional has its own relaxations. This quantity wasn't checked against measurements in GaN."}], "members": [{"member": "AlN", "r²SCAN+rVV10": 4.09, "r²SCAN": 3.97, "PBEsol": 4.67, "LDA": 4.62, "HSE06": 4.18}, {"member": "GaN", "r²SCAN+rVV10": 2.07, "r²SCAN": 1.93, "PBEsol": 2.07, "LDA": 2.1, "HSE06": 2.02}, {"member": "Al0.75Sc0.25N", "r²SCAN+rVV10": 9.52, "r²SCAN": 9.1, "PBEsol": 11.1, "LDA": 11.42, "HSE06": 9.67}, {"member": "Al0.67Sc0.33N", "r²SCAN+rVV10": 13.35, "r²SCAN": 12.43, "PBEsol": 16.18, "LDA": 17.23, "HSE06": 13.45}], "agreement": {"margin": 0.05, "all methods": {"on_each_member's_sign": {"agree": 4, "disagree": 0}, "on_each_pair's_order": {"agree": 6, "disagree": 0}}, "r²SCAN against r²SCAN+rVV10": {"on_each_member's_sign": {"agree": 4, "disagree": 0}, "on_each_pair's_order": {"agree": 6, "disagree": 0}, "mean_difference": -0.4, "mean_absolute_difference_as_percent_of_the_mean_size": 5.5, "mean_absolute_difference_in_changes_between_members_as_percent_of_their_mean_size": 6.8}, "PBEsol against r²SCAN+rVV10": {"on_each_member's_sign": {"agree": 4, "disagree": 0}, "on_each_pair's_order": {"agree": 6, "disagree": 0}, "mean_difference": 1.25, "mean_absolute_difference_as_percent_of_the_mean_size": 17.2, "mean_absolute_difference_in_changes_between_members_as_percent_of_their_mean_size": 24.2}, "LDA against r²SCAN+rVV10": {"on_each_member's_sign": {"agree": 4, "disagree": 0}, "on_each_pair's_order": {"agree": 6, "disagree": 0}, "mean_difference": 1.59, "mean_absolute_difference_as_percent_of_the_mean_size": 21.8, "mean_absolute_difference_in_changes_between_members_as_percent_of_their_mean_size": 32.9}, "HSE06 against r²SCAN+rVV10": {"on_each_member's_sign": {"agree": 4, "disagree": 0}, "on_each_pair's_order": {"agree": 6, "disagree": 0}, "mean_difference": 0.0725, "mean_absolute_difference_as_percent_of_the_mean_size": 1.3, "mean_absolute_difference_in_changes_between_members_as_percent_of_their_mean_size": 1.6}}}, {"quantity": "the wurtzite phase's thickness coupling kt², in %", "methods_and_checks": [{"for": ["AlN", "Al0.75Sc0.25N", "Al0.67Sc0.33N"], "about": "DFT, for one domain at 0 K, from structures that the learned potential PET-MAD proposed. Each functional has its own relaxations. Against measurements, the coupling of stress-free cells in r²SCAN+rVV10 had errors of −4 to +94% (7 values) in AlN and its alloys."}, {"for": ["GaN"], "about": "DFT, for one domain at 0 K, from structures that the learned potential PET-MAD proposed. Each functional has its own relaxations. This quantity wasn't checked against measurements in GaN."}], "members": [{"member": "AlN", "r²SCAN+rVV10": 7.2, "r²SCAN": 6.7, "PBEsol": 7.9, "LDA": 8.3, "HSE06": 7.4}, {"member": "GaN", "r²SCAN+rVV10": 1.8, "r²SCAN": 1.5, "PBEsol": 1.6, "LDA": 1.8, "HSE06": 1.7}, {"member": "Al0.75Sc0.25N", "r²SCAN+rVV10": 17.1, "r²SCAN": 16.0, "PBEsol": 19.1, "LDA": 20.7, "HSE06": 17.5}, {"member": "Al0.67Sc0.33N", "r²SCAN+rVV10": 23.4, "r²SCAN": 21.4, "PBEsol": 26.8, "LDA": 29.6, "HSE06": 23.8}], "agreement": {"margin": 0.15, "all methods": {"on_each_member's_sign": {"agree": 4, "disagree": 0}, "on_each_pair's_order": {"agree": 6, "disagree": 0}}, "r²SCAN against r²SCAN+rVV10": {"on_each_member's_sign": {"agree": 4, "disagree": 0}, "on_each_pair's_order": {"agree": 6, "disagree": 0}, "mean_difference": -0.975, "mean_absolute_difference_as_percent_of_the_mean_size": 7.9, "mean_absolute_difference_in_changes_between_members_as_percent_of_their_mean_size": 7.6}, "PBEsol against r²SCAN+rVV10": {"on_each_member's_sign": {"agree": 4, "disagree": 0}, "on_each_pair's_order": {"agree": 6, "disagree": 0}, "mean_difference": 1.48, "mean_absolute_difference_as_percent_of_the_mean_size": 12.7, "mean_absolute_difference_in_changes_between_members_as_percent_of_their_mean_size": 16.2}, "LDA against r²SCAN+rVV10": {"on_each_member's_sign": {"agree": 4, "disagree": 0}, "on_each_pair's_order": {"agree": 6, "disagree": 0}, "mean_difference": 2.73, "mean_absolute_difference_as_percent_of_the_mean_size": 22.0, "mean_absolute_difference_in_changes_between_members_as_percent_of_their_mean_size": 28.2}, "HSE06 against r²SCAN+rVV10": {"on_each_member's_sign": {"agree": 4, "disagree": 0}, "on_each_pair's_order": {"agree": 6, "disagree": 0}, "mean_difference": 0.225, "mean_absolute_difference_as_percent_of_the_mean_size": 2.2, "mean_absolute_difference_in_changes_between_members_as_percent_of_their_mean_size": 2.3}}}, {"quantity": "the wurtzite phase's C33, in GPa", "methods_and_checks": [{"for": ["AlN", "Al0.75Sc0.25N", "Al0.67Sc0.33N"], "about": "DFT, for one domain at 0 K, from structures that the learned potential PET-MAD proposed. Each functional has its own relaxations. Against measurements, the stiffness of stress-free cells in r²SCAN+rVV10 had errors of −16 to +14% (19 values) in AlN and its alloys."}, {"for": ["GaN"], "about": "DFT, for one domain at 0 K, from structures that the learned potential PET-MAD proposed. Each functional has its own relaxations. Against measurements, the stiffness of stress-free cells in r²SCAN+rVV10 had errors of −2 to +5% (5 values) in GaN."}], "members": [{"member": "AlN", "r²SCAN+rVV10": 375.0, "r²SCAN": 374.0, "PBEsol": 344.0, "LDA": 361.0, "HSE06": 371.0}, {"member": "GaN", "r²SCAN+rVV10": 394.0, "r²SCAN": 390.0, "PBEsol": 372.0, "LDA": 399.0, "HSE06": 392.0}, {"member": "Al0.75Sc0.25N", "r²SCAN+rVV10": 242.0, "r²SCAN": 244.0, "PBEsol": 218.0, "LDA": 223.0, "HSE06": 240.0}, {"member": "Al0.67Sc0.33N", "r²SCAN+rVV10": 198.0, "r²SCAN": 203.0, "PBEsol": 175.0, "LDA": 175.0, "HSE06": 197.0}], "agreement": {"margin": 1.5, "all methods": {"on_each_member's_sign": {"agree": 4, "disagree": 0}, "on_each_pair's_order": {"agree": 6, "disagree": 0}}, "r²SCAN against r²SCAN+rVV10": {"on_each_member's_sign": {"agree": 4, "disagree": 0}, "on_each_pair's_order": {"agree": 6, "disagree": 0}, "mean_difference": 0.5, "mean_absolute_difference_as_percent_of_the_mean_size": 1.0, "mean_absolute_difference_in_changes_between_members_as_percent_of_their_mean_size": 4.2}, "PBEsol against r²SCAN+rVV10": {"on_each_member's_sign": {"agree": 4, "disagree": 0}, "on_each_pair's_order": {"agree": 6, "disagree": 0}, "mean_difference": -25.0, "mean_absolute_difference_as_percent_of_the_mean_size": 8.3, "mean_absolute_difference_in_changes_between_members_as_percent_of_their_mean_size": 3.9}, "LDA against r²SCAN+rVV10": {"on_each_member's_sign": {"agree": 4, "disagree": 0}, "on_each_pair's_order": {"agree": 6, "disagree": 0}, "mean_difference": -12.8, "mean_absolute_difference_as_percent_of_the_mean_size": 5.0, "mean_absolute_difference_in_changes_between_members_as_percent_of_their_mean_size": 12.3}, "HSE06 against r²SCAN+rVV10": {"on_each_member's_sign": {"agree": 4, "disagree": 0}, "on_each_pair's_order": {"agree": 6, "disagree": 0}, "mean_difference": -2.25, "mean_absolute_difference_as_percent_of_the_mean_size": 0.7, "mean_absolute_difference_in_changes_between_members_as_percent_of_their_mean_size": 1.2}}}]}